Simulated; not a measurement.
{"formula": "YSc2Se", "space_group": "Cmcm", "property": "electric field gradients and quadrupole couplings", "method": {"name": "r²SCAN", "program": "dft", "known_error": "In our tests on 74 crystals, none a known magnet or with a U, 83 quadrupole couplings lay typically 10% from the measured ones, but small ones can be far off, and in four salts with nearly degenerate d orbitals Fe's Mössbauer splittings were mostly 1.6 to 3 times too large."}, "notes": ["The gradients are for atoms at rest. Vzz is the tensor's principal value of largest size. A coupling is the size of eQVzz/h, for the isotope's tabulated quadrupole moment Q (Stone, IAEA, INDC(NDS)-0833, 2021).", "The gradients are those of the magnetic state, whose order, uneven filling of the orbitals or slight distortion can give a site a gradient or an asymmetry that the structure's symmetry forbids. Where it makes a site's atoms differ, the largest is given. An NQR line leaves out the hyperfine field of that order, which would split it."], "caution": "Some of these results are doubtful; see the notes after them.", "values": {"sites": {"Y": {"Vzz_1e21_V_per_m2": 7.45, "asymmetry": 0.6}, "Sc": {"Vzz_1e21_V_per_m2": 1.31, "asymmetry": 0.75, "Vzz_axis": "along c", "isotope": "45Sc", "quadrupole_coupling_size_MHz": 6.95, "highest_NQR_line_MHz": 1.4}, "Se": {"Vzz_1e21_V_per_m2": -5.14, "asymmetry": 0.46}}}, "structure": {"cell": {"a": 3.783, "b": 11.133, "c": 8.796}, "sites": [["Y", "4c", 0, 0.0587, 0.25], ["Sc", "8f", 0, 0.3579, 0.045], ["Se", "4c", 0, 0.7669, 0.25]], "relaxed_in": "r²SCAN", "starting_structure": "a calculated one from the Alexandria database"}, "ground_state": {"method": "r²SCAN", "program": "dft", "energy_above_hull_meV_per_atom": 102, "magnetic_order": "ferromagnetic", "kind_of_order_is_decided_in_this_method": false}, "notes_on_the_results": {"notes": ["At Y and Se, a coarser mesh of k-points may change the gradient by up to a quarter, or by 0.04 × 10²¹ V/m² where it is small.", "The remaining notes are on the crystal's structure and ground state.", "The magnetic order is undecided, since a rougher run with opposed spins, which are slight within the atomic spheres, ended near or below parallel spins and wasn't followed up. DFT often gives a metal weak moments that the real one lacks, so this one's may not be real."]}, "run_times": {"this_property": ["r²SCAN single point with electric field gradients, 2 runs (8 atoms, spin-polarised): 35 s (960 k-points) and 1.8 min (2,304 k-points) on 16 vCPUs."]}}